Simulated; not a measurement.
{"formula": "TiAl3", "space_group": "I4/mmm", "property": "orbital make-up of the electronic states", "method": {"name": "r²SCAN, with Löwdin's projections of the states", "program": "our DFT code", "known_error": "In our tests on 61 crystals, our DFT code and VASP agreed within 0.05 eV on a centre and 1 point on a share nine times in ten, but another choice of orbitals often changes a share by 10 to 60% of itself, and typically moves a centre by 0.1 eV, or by 0.3 for an early metal's d and 0.7 for a metal's p."}, "notes": ["Our DFT code projects the states on free atoms' orbitals, made orthogonal by Löwdin's method, and our own script averages over energy, so counts and shares are approximate.", "A shell's centre is the mean energy of the middle 80% of its filled states, over all its element's atoms, and its marks are the means around their 10% and 90% points. Its count includes its share of the bonds, so a formally empty shell has one too.", "Energies are from the Fermi level, and states are counted down to −17 eV. A shell may have gaps between its marks, so its centre is a mean and needn't be a level. Weight in a distant band can pull a mark far out, and the centre too.", "Densities of states are of both spins, and are converged to about 5%, except beside narrow peaks and in dips. Those at the Fermi level are averaged over about 0.1 eV, so beside a steep edge they take in its tail.", "The rest of the states lies in shells that aren't named, such as most elements' outer s, or in no orbital, as between the atoms. Most metals' empty p shells aren't projected on, so their neighbours' counts and shares take in part of that weight.", "The remaining notes are on the crystal's structure and ground state.", "A crystal with this formula and space group has been made, but this one began from another, predicted structure, and needn't have the same arrangement of atoms."], "values": {"filled_shells": {"Ti 3d": {"electrons_per_atom": 3.2, "centre_eV": -1.84, "lower_mark_eV": -4.7, "upper_mark_eV": -0.4}, "Al 3p": {"electrons_per_atom": 2.2, "centre_eV": -3.95, "lower_mark_eV": -8.1, "upper_mark_eV": -1.2}}, "states_at_the_fermi_level_per_eV_per_atom": 0.32, "mean_states_per_eV_per_atom_in_ranges_from_the_fermi_level": {"−1.5 to 0 eV": 0.45, "−0.3 to 0 eV": 0.29, "0 to 0.3 eV": 0.34, "0 to 1.5 eV": 0.57}, "shares_at_the_fermi_level_percent": {"Ti 3d": 67, "Al 3p": 23, "the rest": 10}, "states_at_the_fermi_level_per_eV_per_atom_of_its_element": {"Ti 3d": 0.86, "Al 3p": 0.098}}, "structure": {"cell": {"a": 3.876, "c": 16.557}, "sites": [["Ti", "4e", 0, 0, 0.1192], ["Al", "4c", 0, 0.5, 0], ["Al", "4d", 0, 0.5, 0.25], ["Al", "4e", 0, 0, 0.375]], "relaxed_in": "r²SCAN", "starting_structure": "a calculated one from the Alexandria database"}, "ground_state": {"method": "r²SCAN", "program": "our DFT code", "energy_above_hull_meV_per_atom": 0, "magnetic_order": "none"}, "notes_on_the_results": {"notes": ["Within 1.5 eV of the Fermi level the density of states, per eV and atom and averaged over about 0.1 eV, is highest (1.21) at the upper end of that range. Within 1.5 eV of the Fermi level it is lowest (0.28) at −0.25 eV."]}, "run_times": {"this_property": ["Our DFT code, r²SCAN single point with density of states (8 atoms, 10×10×10 k-mesh, 17×17×17 k-mesh for the density of states): 10 s on 16 vCPUs (AMD EPYC)."]}}